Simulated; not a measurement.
{"formula": "CaCu3Sn4O12", "space_group": "Im-3", "property": "surface energy and band edges", "of": {"face": "(1 1 0)", "terminations": ["2 O, with O at 0.18 Å beneath it as cut", "2 O, with O at 0.93 Å beneath it as cut"]}, "method": {"name": "r²SCAN on a slab, with HSE06 for the band edges that are marked so", "program": "dft"}, "notes": ["The cut breaks 9.6 Sn–O (2.06 Å), 7.2 Ca–O (2.70 Å) and 2.4 Cu–O (1.97 Å) bonds per nm², for the two new faces together.", "The slab's two sides differ, so its energy and stress are their means, and any pair of numbers is in the order of the terminations.", "The slab is bare and stoichiometric. A learned potential (PET-OMat) chose its cut and starting positions, from which r²SCAN relaxed it, with its middle held.", "The values leave out spin–orbit coupling.", "The remaining notes are on the crystal's structure and ground state.", "r²SCAN can choose the wrong magnetic order, or give one to a crystal that really has none."], "caution": "Some of these results are doubtful; see the notes after them.", "structure": {"cell": {"a": 7.664}, "sites": [["Ca", "2a", 0, 0, 0], ["Cu", "6b", 0, 0.5, 0.5], ["Sn", "8c", 0.25, 0.25, 0.25], ["O", "24g", 0, 0.1707, 0.3075]], "relaxed_in": "r²SCAN", "starting_structure": "a calculated one from the Materials Project", "slab": {"atoms": 60, "thickness_A": 16.3, "surface_cell": {"a": 6.64, "b": 6.64, "gamma": 109.5}}}, "values": {"mean_surface_energy_J_per_m2": null, "ionisation_energy_eV": null, "electron_affinity_eV": null}, "ground_state": {"method": "r²SCAN", "program": "dft", "energy_above_hull_meV_per_atom": 34, "magnetic_order": "ferromagnetic"}, "notes_on_the_results": {"notes": ["The slab, or the cell that it's set against, may not have kept the crystal's state of spins and orbitals, since the slab has under a quarter of that cell's gap. So its figures are unreliable, and none is given as a value.", "The remaining notes are on the crystal's structure and ground state.", "Without a U, the gap in r²SCAN of a compound with moments on an open d shell can be several times too narrow."], "on_the_method": {"known_error": "None applies, since it gives no value."}}, "run_times": {"this_property": ["The learned potential PET-OMat, first guess at the structure, which DFT may not use (20 atoms): 10 s on 4 vCPUs (AMD EPYC).", "The learned potential PET-OMat, screening and relaxations of candidate slabs, 4 runs: from 97 s (at most 96 atoms, 1 face) to 12 min (at most 200 atoms, 5 faces) on 16 vCPUs, summing to 18 min.", "r²SCAN single point, 17 runs (spin-polarised): from 26 s (40 atoms, 9 k-points, cell with vacuum) to 13 min (80 atoms, 45 k-points, cell with vacuum) on 16 vCPUs (AMD EPYC), summing to 57 min.", "r²SCAN single point, 5 runs (20 atoms, spin-polarised): from 26 s (64 k-points) to 83 s (175 k-points) on 4 vCPUs (AMD EPYC), summing to 4.0 min.", "r²SCAN single point, 3 runs (120 atoms, 45 k-points, spin-polarised, cell with vacuum): 14 to 16 min each on 32 vCPUs (AMD EPYC), summing to 45 min.", "r²SCAN relaxation in a fixed cell, 6 runs (spin-polarised, cell with vacuum): from 64 s (40 atoms, 9 k-points, 8 steps) to 14 min (80 atoms, 24 k-points, 9 steps) on 16 vCPUs (AMD EPYC), summing to 25 min.", "r²SCAN relaxation in a fixed cell (120 atoms, 24 k-points, spin-polarised, cell with vacuum, 14 steps): 19 min on 32 vCPUs (AMD EPYC).", "r²SCAN single point with band energies, 2 runs (spin-polarised, cell with vacuum): 2.3 min (60 atoms, 25 k-points, bands at 13 k-points) and 4.8 min (100 atoms, 16 k-points, bands at 16 k-points) on 16 vCPUs (AMD EPYC).", "r²SCAN single point with band energies (20 atoms, 32 k-points, bands at 1 k-point, spin-polarised): 11 s on 4 vCPUs (AMD EPYC).", "r²SCAN single point with band energies (120 atoms, 45 k-points, bands at 17 k-points, spin-polarised, cell with vacuum): 18 min on 32 vCPUs (AMD EPYC).", "HSE06 single point (20 atoms, 32 k-points, spin-polarised): 65 s on 16 vCPUs (Intel Xeon).", "HSE06 single point, 2 runs (9 k-points, spin-polarised, cell with vacuum): 3.1 min (40 atoms) and 8.1 min (60 atoms) on 16 vCPUs (AMD EPYC).", "HSE06 single point (80 atoms, 8 k-points, spin-polarised, cell with vacuum): 11 min on 32 vCPUs (AMD EPYC).", "Together these used 81 vCPU-hours.", "These runs were for 5 cuts of its faces together."]}}